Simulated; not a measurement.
{"formula": "CsK2AgBr4", "space_group": "Cmcm", "property": "orbital make-up of the electronic states", "method": {"name": "r²SCAN+rVV10, with Löwdin's projections of the states", "program": "our DFT code", "known_error": "In our tests on 61 crystals, our DFT code and VASP agreed within 0.05 eV on a centre and 1 point on a share nine times in ten, but another choice of orbitals often changes a share by 10 to 60% of itself, and typically moves a centre by 0.1 eV, or by 0.3 for an early metal's d and 0.7 for a metal's p."}, "notes": ["Our DFT code projects the states on free atoms' orbitals, made orthogonal by Löwdin's method, and our own script averages over energy, so counts and shares are approximate.", "A shell's centre is the mean energy of the middle 80% of its filled states, over all its element's atoms, and its marks are the means around their 10% and 90% points. Its count includes its share of the bonds, so a formally empty shell has one too.", "Energies are from the valence-band top, and states are counted down to −12 eV, or −17 for Cs 5p, K 3p and Br 4p. A shell may have gaps between its marks, so its centre is a mean and needn't be a level. Weight in a distant band can pull a mark far out, and the centre too.", "The shares of the highest filled and the lowest empty state are means over any states that are degenerate with them. Those within 0.3 eV can differ, since a flatter band nearby can outweigh that state.", "The empty d shell of Cs isn't projected on, so the other atoms' shares take in part of that weight.", "These states are calculated without spin–orbit coupling, which would split Br 4p and Cs 5p.", "The remaining notes are on the crystal's structure and ground state.", "r²SCAN+rVV10 puts Cu's and Ag's filled d levels too high, so such a compound's gap is typically 1 to 2 eV too narrow, and can close."], "caution": "Some of these results are doubtful; see the notes after them.", "structure": {"cell": {"a": 4.621, "b": 15.647, "c": 15.827}, "sites": [["Cs", "4c", 0, 0.1139, 0.25], ["K", "8f", 0, 0.3698, 0.0535], ["Ag", "4c", 0, 0.8448, 0.25], ["Br", "4a", 0, 0, 0], ["Br", "4c", 0, 0.436, 0.25], ["Br", "8f", 0, 0.2641, 0.6191]], "relaxed_in": "r²SCAN+rVV10", "starting_structure": "a calculated one from the Alexandria database"}, "values": {"filled_shells": {"Cs 5p": {"electrons_per_atom": 6.0, "centre_eV": -7.01, "lower_mark_eV": -7.1, "upper_mark_eV": -6.9}, "K 3p": {"electrons_per_atom": 6.0, "centre_eV": -11.93, "lower_mark_eV": -12.1, "upper_mark_eV": -11.8}, "Ag 4d": {"electrons_per_atom": 9.9, "centre_eV": -1.92, "lower_mark_eV": -3.0, "upper_mark_eV": -0.3}, "Br 4p": {"electrons_per_atom": 5.7, "centre_eV": -1.26, "lower_mark_eV": -2.8, "upper_mark_eV": -0.4}}, "shares_within_0.3_eV_of_the_valence_band_top_percent": {"Br 4p": 63, "Ag 4d": 35, "the rest": 2}, "shares_within_0.3_eV_of_the_conduction_band_bottom_percent": {"Br 4p": 10, "the rest": 90}, "shares_of_the_highest_filled_state_percent": {"Br 4p": 68, "Ag 4d": 31, "the rest": 1}, "shares_of_the_lowest_empty_state_percent": {"Br 4p": 7, "the rest": 93}}, "ground_state": {"method": "r²SCAN+rVV10", "program": "our DFT code", "energy_above_hull_meV_per_atom": 18, "magnetic_order": "none"}, "notes_on_the_results": {"notes": ["The highest energy at which Cs 5p holds most of the states is −6.88 eV, and the next band begins 3.55 eV above that. The highest energy at which K 3p holds most of the states is −11.73 eV, and the next band begins 4.50 eV above that.", "The rest of the states lies in shells that aren't named, such as most elements' outer s, or in no orbital, as between the atoms. At the conduction-band bottom it is so large that the named shells are a poor description. Most metals' empty p shells aren't projected on, so their neighbours' counts and shares take in part of that weight."]}, "run_times": {"this_property": ["Our DFT code, r²SCAN+rVV10 single point with density of states (16 atoms, 108 k-points, 676-point k-mesh for the density of states): 2.5 min on 16 vCPUs (Intel Xeon)."]}}